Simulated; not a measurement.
{"formula": "C4H14Cl2N2O6Zn", "space_group": "C2/c", "property": "spin–orbit splittings at the band edges", "method": {"name": "r²SCAN with spin–orbit coupling", "program": "dft", "known_error": "In our tests on 11 semiconductors with no atom heavier than tellurium, r²SCAN's split-off energies were typically 5% under the measured ones (in Carrier and Wei, arXiv:cond-mat/0403409), while its gaps are usually too narrow, and its spin splittings have had only one test against measurement (Sakano et al., arXiv:1205.3005)."}, "notes": ["The bands, and so the gap, were made self-consistent with spin–orbit coupling, with no atom moved.", "The crystal has an inversion, which with time reversal keeps every level twofold, so no band's spins are split.", "Coordinates of k are in the reciprocal axes of the conventional cell.", "The remaining notes are on the crystal's structure and ground state.", "In a crystal of molecules, the gap in r²SCAN+rVV10 was typically 35 to 45% narrower than by G₀W₀ in our tests."], "values": {"r²SCAN_gap_without_the_coupling_eV": 5.09, "r²SCAN_gap_with_the_coupling_eV": 5.08, "valence_top_at": "zone-boundary point k = (1, 0, 0)", "conduction_bottom_at": "zone-boundary point k = (0.5, 0.5, 0)", "valence_spin_splitting_meV": 0, "valence_spin_splitting_coefficient_α_eV_Å": 0, "conduction_spin_splitting_meV": 0, "conduction_spin_splitting_coefficient_α_eV_Å": 0}, "structure": {"cell": {"a": 14.216, "b": 6.828, "c": 12.577, "beta": 118.3}, "sites": [["N", "8f", 0.157, 0.232, 0.131], ["H", "8f", 0.0042, 0.1881, -0.0152], ["H", "8f", 0.0216, 0.0987, 0.1255], ["H", "8f", 0.1772, 0.3307, 0.0838], ["H", "8f", 0.1878, 0.0963, 0.1254], ["H", "8f", 0.1943, 0.2759, 0.2214], ["H", "8f", 0.1909, 0.2387, 0.567], ["H", "8f", 0.2061, 0.3848, 0.3952], ["Zn", "4e", 0, 0.7182, 0.25], ["C", "8f", 0.0091, 0.4014, 0.3983], ["C", "8f", 0.0403, 0.2188, 0.0811], ["O", "8f", 0.0549, 0.4749, 0.6761], ["O", "8f", 0.1086, 0.4158, 0.4539], ["O", "8f", 0.2385, 0.1441, 0.6275], ["Cl", "8f", 0.1362, 0.0849, 0.8632]], "relaxed_in": "r²SCAN+rVV10", "starting_structure": "a measured one from the Crystallography Open Database"}, "ground_state": {"method": "r²SCAN+rVV10", "program": "dft", "energy_above_hull_meV_per_atom": 77, "magnetic_order": "none"}, "notes_on_the_results": {"notes": ["Without the coupling, neither edge is a threefold level that lies clear of the other bands, so no split-off energy is given.", "The remaining notes are on the crystal's structure and ground state.", "Its volume ends 6% smaller than in the measured structure from which it began. The calculation leaves out thermal and zero-point expansion."]}, "run_times": {"this_property": ["r²SCAN single point, 2 runs (58 atoms): 11 s (24 k-points) and 16 s (81 k-points) on 16 vCPUs (Intel Xeon).", "r²SCAN single point with band energies, 3 runs (58 atoms, 24 k-points): from 8 s (bands at 56 k-points) to 28 s (bands at 42 k-points) on 16 vCPUs, summing to 44 s.", "r²SCAN+SOC single point with band energies (58 atoms, 24 k-points, with a search for the band edges over many further k-points): 15 s on 16 vCPUs (AMD EPYC).", "Together these used 23 vCPU-minutes."]}}